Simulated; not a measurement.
{"formula": "Cs4PbU3S12", "space_group": "Im-3m", "property": "Bader charges", "method": {"name": "r²SCAN+rVV10, with Bader's analysis of the density", "program": "our DFT code", "known_error": "In our tests on over 100 crystals, our DFT code's and VASP's mean charges of an element differed by 0.01 e in the median, and by about 0.3 e at most, in perchlorates, where our DFT code's match a calculation with all the electrons."}, "notes": ["Sites are numbered by element in the order of the structure's list, and are given only where an element's atoms differ by 0.05 e or more.", "A Bader charge is not an oxidation state: in a salt it's usually smaller, and in an alloy it also counts how the atoms share the space.", "Our own script averages the atoms' charges, and gives any maximum of the density on a bond between two like atoms of a non-metal or metalloid to those atoms.", "The values leave out spin–orbit coupling.", "The remaining notes are on the crystal's structure and ground state.", "The ground state's two gaps alone don't show whether spin–orbit coupling has inverted the bands.", "Without spin–orbit coupling, the gap in r²SCAN+rVV10 of a compound of Pb, Bi or Po can be far wider than the real one, as it is in PbTe and Bi₂Te₃.", "With spin–orbit coupling a gap in r²SCAN+rVV10 is usually too narrow, unless the bands are inverted, so it needn't be nearer the real one than the gap without."], "structure": {"cell": {"a": 10.493}, "sites": [["Cs", "8c", 0.25, 0.25, 0.25], ["Pb", "2a", 0, 0, 0], ["U", "6b", 0, 0.5, 0.5], ["S", "12d", 0.25, 0, 0.5], ["S", "12e", 0.2687, 0, 0]], "relaxed_in": "r²SCAN+rVV10", "starting_structure": "a calculated one from the Alexandria database"}, "values": {"mean_charges_e": {"Cs": 0.82, "Pb": 1.15, "U": 2.16, "S": -0.91}, "charges_of_unlike_sites_e": {"S1": -0.95, "S2": -0.87}, "mean_basin_volumes_Å3": {"Cs": 35.2, "Pb": 22.3, "U": 17.6, "S": 30.2}}, "ground_state": {"method": "r²SCAN+rVV10", "program": "our DFT code", "energy_above_hull_meV_per_atom": 28, "magnetic_order": "none"}, "run_times": {"this_property": ["Our DFT code, r²SCAN+rVV10 single point with Bader charges (20 atoms, 4×4×4 k-mesh): 77 s on 4 vCPUs (Intel Xeon)."]}}